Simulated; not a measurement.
{"formula": "KAg2ReBr8", "space_group": "P-1", "property": "Bader charges", "method": {"name": "r²SCAN+rVV10, with Bader's analysis of the density", "program": "our DFT code", "known_error": "In our tests on over 100 crystals, our DFT code's and VASP's mean charges of an element differed by 0.01 e in the median, and by about 0.3 e at most, in perchlorates, where our DFT code's match a calculation with all the electrons."}, "notes": ["Sites are numbered by element in the order of the structure's list, and are given only where an element's atoms differ by 0.05 e or more.", "A Bader charge is not an oxidation state: in a salt it's usually smaller, and in an alloy it also counts how the atoms share the space.", "Our own script averages the atoms' charges, and gives any maximum of the density on a bond between two like atoms of a non-metal or metalloid to those atoms.", "The values leave out spin–orbit coupling.", "The remaining notes are on the crystal's structure and ground state.", "Without a U, the gap in r²SCAN+rVV10 of a compound with moments on an open d shell can be several times too narrow.", "The magnetic orders were compared without spin–orbit coupling, which is strong on Re, and can change which is lowest.", "r²SCAN+rVV10 can choose the wrong magnetic order, or give one to a crystal that really has none."], "caution": "The crystal's structure or ground state is in some doubt; see the notes after the results.", "structure": {"cell": {"a": 6.735, "b": 6.456, "c": 8.197, "alpha": 75.45, "beta": 85.51, "gamma": 83.62}, "sites": [["K", "1a", 0, 0, 0], ["Ag", "2i", 0.4795, 0.5014, 0.7627], ["Re", "1g", 0, 0.5, 0.5], ["Br", "2i", 0.0334, 0.5546, 0.7886], ["Br", "2i", 0.1657, 0.8343, 0.3729], ["Br", "2i", 0.3357, 0.2792, 0.5262], ["Br", "2i", 0.5018, 0.7887, 0.9443]], "relaxed_in": "r²SCAN+rVV10", "starting_structure": "a calculated one from the Alexandria database"}, "values": {"mean_charges_e": {"K": 0.87, "Ag": 0.58, "Re": 1.48, "Br": -0.44}, "charges_of_unlike_sites_e": {"Br1": -0.49, "Br2": -0.48, "Br3": -0.39, "Br4": -0.4}, "mean_basin_volumes_Å3": {"K": 22.9, "Ag": 20.4, "Re": 14.7, "Br": 33.0}}, "ground_state": {"method": "r²SCAN+rVV10", "program": "our DFT code", "energy_above_hull_meV_per_atom": 45, "magnetic_order": "antiferromagnetic"}, "notes_on_the_results": {"notes": ["The remaining notes are on the crystal's structure and ground state.", "The crystal's relaxation moved far from the starting structure.", "Against the structure on which the magnetic orders were first compared, the lowest one's relaxation strains the crystal by up to 1.2% and shifts atoms by up to 0.11 Å."]}, "run_times": {"this_property": ["Our DFT code, r²SCAN+rVV10 single point with Bader charges (24 atoms, 160 k-points, spin-polarised): 6.5 min on 16 vCPUs (Intel Xeon)."]}}